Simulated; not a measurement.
{"formula": "ScZrRuZn", "space_group": "F-43m", "property": "optical response and colour of a metal", "method": {"name": "r²SCAN", "program": "dft", "known_error": "In our tests on 21 metals, its reflectance near 633 nm missed the measured one by 4 percentage points in the median, but by 19 to 28 in copper, TiN and AuAl₂, and in an earlier test by 38 in VN."}, "notes": ["The spectrum is that of independent particles, without local fields or spin–orbit coupling. The free electrons' damping isn't calculated, but taken as 0.1 eV. The transitions between bands are smeared by 0.1 eV, and their lifetimes, which would smooth peaks and dips, are left out.", "A reflectance is a flat surface's at normal incidence, and the colour is that of its mirror reflection in daylight. They and ε are means over polarisations. The film is free-standing and has that mean ε, and the sunlight is AM1.5G. The sphere is far smaller than the wavelength, and a value for a range is a mean over photon energy. The dip is the lowest clear local minimum from 390 to 750 nm, and its place is only rough.", "The lowest plasmon is taken as the first energy at which ε₁ rises through zero with an ε₂ under 2, or under 5 if that zero is sharp. The strongest peak of energy loss can lie far higher. Over 8 eV ε₁ often grazes zero, so the plasmon can be many eV wide, and another zero could have counted. Its energy hasn't been tested against measurement."], "values": {"unscreened_plasma_energy_of_free_electrons_eV": 4.04, "lowest_plasmon_eV": 14.14, "interband_onset_eV": null, "reflectance_percent": {"450 nm": 45, "550 nm": 50, "633 nm": 48, "650 nm": 49}, "permittivity_at_633_nm": {"ε1": 3.9, "ε2": 17}, "dip_in_reflectance": {"wavelength_nm": 420, "reflectance_percent": 37}, "interband_ε2": {"0.5 eV": 41, "0.75 eV": 43, "1 eV": 27, "1.25 eV": 23, "1.5 eV": 22, "2 eV": 17, "3 eV": 11, "5 eV": 9.4}, "colour_CIELAB": {"L*": 76, "a*": -5, "b*": 4, "C*": 6}, "sunlight_absorbed_by_an_opaque_piece_percent": 46, "daylight_through_a_10_nm_film_percent": 24, "absorption_of_a_small_sphere_in_water_um2_per_um3": {"400 to 700 nm": 14, "700 to 1350 nm": 5.9}, "mean_interband_ε2_from_800_to_2500_nm": 31}, "structure": {"cell": {"a": 6.555}, "sites": [["Sc", "4a", 0, 0, 0], ["Zr", "4b", 0.5, 0.5, 0.5], ["Ru", "4c", 0.25, 0.25, 0.25], ["Zn", "4d", 0.75, 0.75, 0.75]], "relaxed_in": "r²SCAN", "starting_structure": "a calculated one from the Alexandria database"}, "ground_state": {"method": "r²SCAN", "program": "dft", "energy_above_hull_meV_per_atom": 84, "magnetic_order": "none"}, "notes_on_the_results": {"notes": ["The mean ε₁ first rises through zero at 1.29 eV, but with an ε₂ of 22 that is too damped to count as a plasmon. The lowest zero that is sharp, or has little loss, is the plasmon at 14.14 eV.", "Up to 8 eV, the mean ε₂ of the transitions between bands has local peaks of 20 at 3.4 eV and 16 at 4.7 eV. It is already over 1 at 0.3 eV, the lowest energy that is looked at, so no onset is given. A clear window, in which it stays under 1 just above the plasmon, is looked for only where the plasmon lies under 5 eV.", "Between 0.5 and 5 eV, a small sphere of it in water absorbs with its most prominent peak at 2.78 eV, where its cross-section for each volume is 24 μm² per μm³ and ε is 0.36 + 11i. By 5 eV that cross-section has risen further, to 51. The sphere's plasmon needs ε₁ near −3.5 and a small ε₂."]}, "run_times": {"this_property": ["r²SCAN single point with independent-particle optics (4 atoms, 1,024 k-points, 63 bands, k·p interpolation between the k-points): 17 s on 4 vCPUs (AMD EPYC)."]}}